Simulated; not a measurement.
{"material": "amorphous Y₀.₇Ti₀.₃O₁.₆₅ on GaN", "family": "amorphous insulators on GaN and silicon carbide", "design": {"channel": "GaN", "host": "Y", "guest": "Ti", "share": 0.3, "nitrogen": 0}, "what": "one cell of amorphous Y₀.₇Ti₀.₃O₁.₆₅", "formula": "Ti11Y26O61", "method": "Quenched from the melt with the learned potential PET-MAD, which also gave the vibrations, and relaxed with its cell in r²SCAN (our DFT code). The gap with vibrations is from one snapshot, so its difference from the gap at rest is noisy. A gap is at Γ. It passes over one filled level for every 20 anions, and up to as many empty ones that are spread over fewer than ten atoms. The optical permittivity is from r²SCAN in VASP.", "check_against_measurements": {"summary": "Barriers for holes were compared with 18 photoemission values from three groups, mostly of simple oxides on GaN. A change of insulator within one group's values was 0.63 eV off, against 1.03 eV for predicting no change, but among the metal oxides alone it was hardly better than predicting no change. Barriers for electrons failed the same check (1.6 eV off, no better than no change), and oxynitrides, the interface's own dipole and the other properties are unchecked.", "properties": {"barrier for holes": {"bar": "missed, with an error in a change of 0.63 eV, where 0.5 was allowed and predicting no change gives 1.03", "least_change_taken_as_resolved": "0.65 eV"}}, "failed": {"barrier for electrons": "an error in a change of 1.63 eV, against a bar of 0.50 and 1.60 for predicting no change"}}, "known_limit": "Against 12 measured cases on GaN and SiC, ten of this method's conduction edges were within about 0.8 eV, as often high as low. MgO's was about 3 eV too low, and that of an oxide of Al and Ti 1.5 eV too high. So a change in the barrier for electrons between insulators was no better than predicting none.", "caveats": ["By our own rule, a cell is partly crystallised if its cations' strongest Bragg peak is over half a perfect crystal's. Glassy ones have 0.15 to 0.4 of it, and some lie between.", "The hybrid's gaps of these glasses can miss those of real films by about 2 eV either way. Silica's is 9.9 eV against a measured 8.9 (Afanas'ev and Stesmans, 2000), and MgO's barriers on GaN are 2.3 eV for holes and 0.1 for electrons, against a measured 1.2 and 2.8 (Supardan and colleagues, 2019)."], "quench_ps": 13.8, "partly_crystallised": false, "density_g_cm3": 4.683, "optical_permittivity_zz": 4.122, "gap_ev": {"r2scan": 3.708, "hse06": 4.931, "dielectric_dependent_pbe0": 5.627, "dielectric_dependent_pbe0_with_vibrations": 5.389}, "cations": {"Ti": {"anions_around": 5.636, "median_bond_angstrom": 1.958}, "Y": {"anions_around": 6.538, "median_bond_angstrom": 2.304}}, "largest_force_left_ev_angstrom": 0.044, "structure_from_learned_potential": {"lattice_angstrom": [[11.083, 0.0, 0.0], [0.0, 11.083, 0.0], [0.0, 0.0, 11.083]], "sites_fractional": [["O", 0.6533, 0.0677, 0.1847], ["Ti", 0.3781, 0.2567, 0.458], ["Y", 0.9014, 0.0191, 0.3925], ["Y", 0.004, 0.7584, 0.1937], ["O", 0.9065, 0.7125, 0.4412], ["O", 0.4325, 0.1891, 0.6118], ["Y", 0.0816, 0.9205, 0.6612], ["Ti", 0.7931, 0.9593, 0.1286], ["Ti", 0.6139, 0.5313, 0.5166], ["Y", 0.6339, 0.1867, 0.5774], ["O", 0.2054, 0.6024, 0.4847], ["O", 0.5119, 0.9734, 0.51], ["Y", 0.5081, 0.018, 0.3156], ["Y", 0.4955, 0.4846, 0.2578], ["O", 0.4252, 0.6719, 0.9683], ["O", 0.8751, 0.3938, 0.9065], ["O", 0.3987, 0.6721, 0.2252], ["O", 0.2596, 0.2987, 0.927], ["Y", 0.2649, 0.7505, 0.3669], ["O", 0.6839, 0.8501, 0.0614], ["Y", 0.8804, 0.1712, 0.8443], ["Ti", 0.1762, 0.0338, 0.3212], ["O", 0.6713, 0.5041, 0.3611], ["O", 0.8726, 0.6217, 0.1784], ["O", 0.0625, 0.1508, 0.3482], ["Y", 0.7916, 0.8523, 0.8728], ["O", 0.6218, 0.6193, 0.1458], ["O", 0.8697, 0.3349, 0.1745], ["O", 0.9311, 0.8878, 0.0536], ["Y", 0.3367, 0.1659, 0.8036], ["O", 0.0317, 0.2686, 0.7432], ["O", 0.9652, 0.987, 0.8159], ["Y", 0.0867, 0.2244, 0.5644], ["O", 0.7625, 0.8542, 0.6669], ["O", 0.1176, 0.5352, 0.7327], ["O", 0.7611, 0.0449, 0.9579], ["Y", 0.738, 0.6945, 0.3058], ["O", 0.8331, 0.8727, 0.2683], ["O", 0.0915, 0.8945, 0.3368], ["O", 0.1513, 0.8138, 0.8351], ["Y", 0.0237, 0.5606, 0.5576], ["Y", 0.3221, 0.5317, 0.6373], ["O", 0.0301, 0.3912, 0.4635], ["O", 0.1738, 0.074, 0.1578], ["O", 0.2648, 0.35, 0.5421], ["Ti", 0.0528, 0.674, 0.8278], ["O", 0.7397, 0.2356, 0.7341], ["O", 0.671, 0.7101, 0.4958], ["Ti", 0.3551, 0.0088, 0.5815], ["O", 0.6147, 0.366, 0.1333], ["O", 0.8812, 0.1001, 0.2053], ["Y", 0.5675, 0.0529, 0.0056], ["O", 0.9939, 0.7397, 0.6612], ["O", 0.4245, 0.9676, 0.731], ["O", 0.3002, 0.1108, 0.4258], ["O", 0.6112, 0.6009, 0.6832], ["O", 0.4261, 0.4808, 0.8002], ["O", 0.0137, 0.1857, 0.0049], ["Y", 0.081, 0.3888, 0.888], ["O", 0.109, 0.5826, 0.9616], ["O", 0.8347, 0.5587, 0.6226], ["O", 0.2168, 0.082, 0.664], ["O", 0.3262, 0.9283, 0.2781], ["O", 0.2807, 0.0222, 0.9402], ["Y", 0.1686, 0.4455, 0.3429], ["Y", 0.7812, 0.4881, 0.0663], ["Y", 0.2861, 0.2599, 0.1219], ["Y", 0.5641, 0.8158, 0.6368], ["O", 0.7569, 0.14, 0.4316], ["Ti", 0.8254, 0.7213, 0.5834], ["Y", 0.7469, 0.436, 0.7512], ["O", 0.3997, 0.705, 0.7131], ["Ti", 0.9903, 0.2267, 0.1645], ["O", 0.5041, 0.2017, 0.9008], ["Ti", 0.5266, 0.6224, 0.8271], ["O", 0.6406, 0.5127, 0.9082], ["Ti", 0.531, 0.7543, 0.1324], ["O", 0.3672, 0.4465, 0.1004], ["O", 0.1526, 0.6307, 0.247], ["Y", 0.4929, 0.3857, 0.9613], ["O", 0.3386, 0.3443, 0.3119], ["O", 0.2003, 0.8341, 0.0813], ["O", 0.117, 0.3399, 0.1779], ["O", 0.4146, 0.1048, 0.1441], ["O", 0.9878, 0.051, 0.56], ["O", 0.449, 0.8903, 0.0439], ["Y", 0.0824, 0.9816, 0.9707], ["O", 0.9006, 0.6877, 0.879], ["O", 0.5328, 0.225, 0.3876], ["O", 0.5907, 0.7896, 0.8349], ["Y", 0.2662, 0.6173, 0.0766], ["Y", 0.7139, 0.2423, 0.2648], ["Ti", 0.3123, 0.9624, 0.1096], ["O", 0.2636, 0.8805, 0.5358], ["O", 0.5726, 0.8283, 0.2707], ["O", 0.4561, 0.5329, 0.4739], ["O", 0.6368, 0.3841, 0.5816], ["Y", 0.354, 0.8343, 0.8619]]}, "structure_after_r2scan": {"lattice_angstrom": [[11.154, -0.02, -0.011], [-0.02, 10.671, -0.146], [-0.011, -0.146, 11.366]], "sites_fractional": [["O", 0.6596, 0.0747, 0.1912], ["Ti", 0.3874, 0.2803, 0.4594], ["Y", 0.9132, 0.0138, 0.3931], ["Y", 0.0062, 0.7573, 0.1845], ["O", 0.9022, 0.7261, 0.4511], ["O", 0.4357, 0.2049, 0.608], ["Y", 0.0826, 0.9301, 0.6668], ["Ti", 0.795, 0.9629, 0.1319], ["Ti", 0.6183, 0.5159, 0.5154], ["Y", 0.6372, 0.1749, 0.5735], ["O", 0.2094, 0.6019, 0.4827], ["O", 0.5166, 0.9802, 0.5143], ["Y", 0.5081, 0.0307, 0.3211], ["Y", 0.4936, 0.4712, 0.255], ["O", 0.4118, 0.6517, 0.9499], ["O", 0.867, 0.3906, 0.9072], ["O", 0.4009, 0.6693, 0.2261], ["O", 0.2501, 0.3017, 0.9217], ["Y", 0.2599, 0.7506, 0.3626], ["O", 0.6832, 0.8527, 0.0643], ["Y", 0.8701, 0.1709, 0.8436], ["Ti", 0.1879, 0.037, 0.3245], ["O", 0.6691, 0.4963, 0.3579], ["O", 0.8712, 0.6193, 0.1807], ["O", 0.0792, 0.1476, 0.3743], ["Y", 0.7886, 0.8522, 0.8788], ["O", 0.6227, 0.6177, 0.151], ["O", 0.8636, 0.3419, 0.1651], ["O", 0.9311, 0.89, 0.0519], ["Y", 0.3433, 0.1716, 0.8015], ["O", 0.0112, 0.2759, 0.739], ["O", 0.9628, 0.9851, 0.8204], ["Y", 0.0777, 0.232, 0.5672], ["O", 0.7523, 0.857, 0.6797], ["O", 0.1188, 0.5382, 0.7291], ["O", 0.7614, 0.0503, 0.9667], ["Y", 0.7425, 0.6926, 0.313], ["O", 0.8397, 0.8703, 0.2625], ["O", 0.0981, 0.8915, 0.3315], ["O", 0.1552, 0.82, 0.8339], ["Y", 0.0259, 0.5736, 0.5559], ["Y", 0.3175, 0.5236, 0.6384], ["O", 0.0181, 0.3974, 0.4624], ["O", 0.175, 0.0733, 0.1639], ["O", 0.2503, 0.3487, 0.5328], ["Ti", 0.0541, 0.6773, 0.8256], ["O", 0.7227, 0.227, 0.7394], ["O", 0.668, 0.7049, 0.5002], ["Ti", 0.3539, 0.0204, 0.5745], ["O", 0.6136, 0.3625, 0.1296], ["O", 0.8954, 0.1049, 0.2133], ["Y", 0.5688, 0.0561, 0.0192], ["O", 0.9932, 0.748, 0.6668], ["O", 0.4172, 0.9722, 0.7254], ["O", 0.3231, 0.1126, 0.4207], ["O", 0.6099, 0.5888, 0.6786], ["O", 0.43, 0.4609, 0.7863], ["O", 0.0147, 0.1897, 0.9945], ["Y", 0.0737, 0.3884, 0.8845], ["O", 0.1085, 0.5866, 0.9582], ["O", 0.8401, 0.5641, 0.6282], ["O", 0.2175, 0.0962, 0.6595], ["O", 0.3329, 0.9238, 0.2734], ["O", 0.2838, 0.0257, 0.9472], ["Y", 0.1628, 0.4371, 0.3454], ["Y", 0.7743, 0.4907, 0.0619], ["Y", 0.2811, 0.2539, 0.1104], ["Y", 0.5587, 0.82, 0.639], ["O", 0.7568, 0.1275, 0.4271], ["Ti", 0.8201, 0.727, 0.5899], ["Y", 0.7496, 0.4356, 0.7502], ["O", 0.3996, 0.7014, 0.7058], ["Ti", 0.9836, 0.2337, 0.148], ["O", 0.4976, 0.2005, 0.9135], ["Ti", 0.523, 0.6176, 0.8189], ["O", 0.6399, 0.5184, 0.9032], ["Ti", 0.5336, 0.7566, 0.1471], ["O", 0.3673, 0.4409, 0.1013], ["O", 0.1519, 0.6241, 0.2449], ["Y", 0.4915, 0.3942, 0.9616], ["O", 0.3345, 0.3399, 0.3077], ["O", 0.1981, 0.8288, 0.0802], ["O", 0.1143, 0.3366, 0.1777], ["O", 0.4164, 0.1056, 0.1486], ["O", 0.9775, 0.0494, 0.5673], ["O", 0.4486, 0.8802, 0.0469], ["Y", 0.0838, 0.9812, 0.9695], ["O", 0.9012, 0.6852, 0.8754], ["O", 0.5409, 0.237, 0.3858], ["O", 0.5789, 0.7912, 0.8352], ["Y", 0.2643, 0.6143, 0.0761], ["Y", 0.721, 0.2548, 0.2779], ["Ti", 0.313, 0.9583, 0.1116], ["O", 0.2622, 0.8884, 0.5261], ["O", 0.5819, 0.8325, 0.2792], ["O", 0.459, 0.4759, 0.4854], ["O", 0.6796, 0.3754, 0.5669], ["Y", 0.3584, 0.8351, 0.8609]]}, "run_times": ["r²SCAN and HSE06 on the channel's crystal in our DFT code (4 atoms): 11 s on 16 vCPUs (Intel Xeon).", "melt, quench and vibrations of the glass with PET-MAD, 6 runs (98 atoms): 1,587 to 1,662 s each on 4 vCPUs (AMD EPYC).", "r²SCAN relaxation of the glass in our DFT code, 6 runs (98 atoms): 84 to 285 s each on 16 vCPUs (AMD EPYC).", "levels of the glass in our DFT code, once with HSE06 and twice with dielectric-dependent PBE0, 6 runs (98 atoms): 215 to 351 s each on 16 vCPUs (AMD EPYC).", "melt and quench of the insulator on the channel with PET-MAD, 10 runs (283 atoms): 830 to 1,742 s each on 16 vCPUs (AMD EPYC, Intel Xeon).", "r²SCAN relaxation of the stack in our DFT code, 10 runs (373 atoms): 442 to 1,007 s each on 16 vCPUs (AMD EPYC, Intel Xeon)."]}